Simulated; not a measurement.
{"formula": "Hf2Co3Ni", "space_group": "R-3m", "property": "relaxed structure and formation energy", "method": {"name": "r²SCAN", "program": "dft", "known_error": "On magnetic metals in our tests, it missed measured formation enthalpies by 0.08 eV per atom and volumes by 2% on average. Its competing phases and elements may have used any of our builds. Put on one zero, their energies agreed within 0.13 meV per atom in nine of ten, but about one magnetic run in fifty ended in another state."}, "notes": ["A learned potential took the relaxation's first steps, and DFT finished it. No distortion of lower symmetry was looked for, except any that an order of spins or orbitals brings, so the crystal may be unstable against one.", "The values with spin–orbit coupling rest on a further run, with no atom moved and the spins started along c. All the others leave it out.", "The hull is built from a list of measured and predicted phases of these elements, in the same method. Most of those were relaxed by a learned potential and then loosely by DFT, which in a few left the potential's cell as it was.", "In our tests the cohesive energies of 22 transition metals missed by 0.4 eV per atom on average, and a compound carries its elements' errors in proportion.", "The states at the Fermi level are averaged over about 0.1 eV.", "The formation energy is relative to hcp Hf, ferromagnetic fcc Co (lower in r²SCAN than its usual form) and ferromagnetic fcc Ni.", "Our list of phases has no other structure of this formula, so none was compared.", "r²SCAN puts the magnetic metals Cr, Fe and Co too low in energy beside many of their compounds, so one that has been made can seem unstable, most of all where that element is among its competing phases. In our tests, the formation energies of CoSb, Co₂P, Zr₂Co, HfCo₂, FeGe, FeSi and Cr₃Si lay about 0.1 to 0.2 eV per atom above measured ones, but those of Pt's alloys with Cr or Fe (CrPt₃, FePt, FePt₃ and Fe₃Pt) lay about as far below.", "r²SCAN can give a metal moments that are too large, or that the real one lacks, and can choose the wrong order."], "structure": {"cell": {"a": 4.797, "c": 12.336}, "sites": [["Hf", "6c", 0, 0, 0.3799], ["Co", "9d", 0.5, 0, 0.5], ["Ni", "3a", 0, 0, 0]], "relaxed_in": "r²SCAN", "before_relaxation": {"source": "a calculated one from the Alexandria database", "space_group": "R-3m", "cell": {"a": 4.872, "c": 11.926}, "sites": [["Hf", "6c", 0, 0, 0.376], ["Co", "9d", 0.5, 0, 0.5], ["Ni", "3a", 0, 0, 0]]}}, "values": {"formation_energy_eV_per_atom": -0.317, "energy_above_hull_meV_per_atom": 39, "cohesive_energy_eV_per_atom": 5.58, "band_gap_eV": 0.0, "states_at_fermi_level_per_eV_per_atom": 0.7, "unenhanced_sommerfeld_coefficient_mJ_per_K2_per_mol_of_atoms": 1.64, "density_g_per_cm3": 12.01, "volume_Å3_per_atom": 13.66, "magnetic_order": "ferromagnetic", "kind_of_order_is_decided_in_this_method": true, "net_moment_μB_per_formula_unit": 3.26, "formation_energy_with_spin_orbit_eV_per_atom": -0.321, "band_gap_with_spin_orbit_eV": 0.0, "states_at_fermi_level_with_spin_orbit_per_eV_per_atom": 0.69, "dimensions_of_bonding": 3, "is_polar": false, "nearest_neighbours_Å": {"Co–Co": 2.4, "Co–Ni": 2.48, "Hf–Co": 2.82}, "neighbours": {"Hf": "9 Co (6 at 2.82 and 3 at 2.97 Å), 3 Ni at 2.83 Å and 4 Hf (1 at 2.96 and 3 at 3.00 Å)", "Co": "4 Co at 2.40 Å, 2 Ni at 2.48 Å and 6 Hf (4 at 2.82 and 2 at 2.97 Å) [icosahedron]", "Ni": "6 Co at 2.48 Å and 6 Hf at 2.83 Å [icosahedron]"}, "lowest_mixture_of_other_formulas": [{"formula": "HfCo", "space_group": "Pm-3m", "share_of_atoms": 0.399, "formation_energy_eV_per_atom": -0.412, "structure_is_from": "the Materials Project"}, {"formula": "Hf6Co23", "space_group": "Fm-3m", "share_of_atoms": 0.379, "formation_energy_eV_per_atom": -0.211, "structure_is_from": "the Materials Project"}, {"formula": "HfNi3", "space_group": "R-3m", "share_of_atoms": 0.222, "formation_energy_eV_per_atom": -0.498, "structure_is_from": "the Materials Project"}], "energy_above_that_mixture_meV_per_atom": 39}, "notes_on_the_results": {"notes": ["The relaxed crystal is itself among the listed phases, one from Alexandria."]}, "run_times": {"relaxation_and_ground_state": ["The learned potential PET-OMat, first guess at the structure, which DFT may not use (6 atoms): 7 s on 4 vCPUs (Intel Xeon).", "r²SCAN single point, 7 runs: from 11 s (6 atoms, 8×8×8 k-mesh, light settings) to 37 s (6 atoms, 1,296 k-points, spin-polarised) on 4 vCPUs, summing to 2.4 min.", "r²SCAN single point, 8 runs (spin-polarised): from 19 s (12 atoms, 500 k-points) to 49 s (24 atoms, 324 k-points) on 16 vCPUs, summing to 4.1 min.", "r²SCAN relaxation, 4 runs (spin-polarised): from 12 s (6 atoms, 8×8×8 k-mesh, 6 steps) to 1.7 min (12 atoms, 240 k-points, 7 steps) on 16 vCPUs (AMD EPYC), summing to 3.1 min.", "r²SCAN single point with band energies (6 atoms, 1,296 k-points, bands at 288 k-points, spin-polarised): 20 s on 16 vCPUs (AMD EPYC).", "r²SCAN single point with density of states (6 atoms, 6×6×6 k-mesh, 12×12×12 k-mesh for the density of states, spin-polarised): 43 s on 4 vCPUs (Intel Xeon).", "r²SCAN+SOC single point with density of states (6 atoms, 6×6×6 k-mesh, 12×12×12 k-mesh for the density of states): 19 s on 16 vCPUs (AMD EPYC).", "Together these used 2.3 vCPU-hours."]}}